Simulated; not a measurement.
{"formula": "YOF", "space_group": "Pnma", "property": "point defect", "of": {"defect": "Y vacancy"}, "method": {"name": "r²SCAN supercell at one k-point, searched from several starting structures in PBEsol, corrected for its size, and set against HSE06's band edges", "program": "VASP 6.6.1, with our DFT code for the band edges and the permittivity, and pydefect 0.10.1 for the correction"}, "notes": ["Charges from +3 to −3 were calculated, in a supercell of 96 atoms whose images lie 11.0 Å apart. There, at one mean-value k-point, away from Γ, VASP relaxed 60 defect structures with PBEsol, and then, with r²SCAN, the best at each charge that the defect held. A relaxation stops, often at its first step in the second functional, once it is predicted to gain under 4 meV more in the first or 8 meV in the second, and that gain is counted. One that runs out of steps may have up to 50 meV left. The size correction (after Kumagai and Oba) uses a static permittivity of 8.4 to 13.8 by axis.", "The remaining notes are on the crystal's structure and ground state.", "The gap in r²SCAN is typically 20 to 30% too narrow, by our tests."], "caution": "Some of these results are doubtful; see the notes after them.", "values": {"host_band_gap_eV": 6.66, "stable_charges": [2, 1, 0, -2, -3], "further_charges_may_be_stable": true, "transition_levels": [{"charges": "+2/+1", "above_valence_band_eV": 1.14, "below_conduction_band_eV": 5.51}, {"charges": "+1/0", "above_valence_band_eV": 1.26, "below_conduction_band_eV": 5.4}, {"charges": "0/-2", "above_valence_band_eV": 1.79, "below_conduction_band_eV": 4.86}, {"charges": "-2/-3", "above_valence_band_eV": 2.15, "below_conduction_band_eV": 4.51}], "formation_energy_with_fermi_level_at_valence_band_top_eV": {"+3": 3.58, "+2": 3.56, "+1": 4.7, "0": 5.96, "-1": 7.83, "-2": 9.55, "-3": 11.69}, "formation_energy_with_fermi_level_in_mid_gap_eV": 1.71, "growth_for_these_energies": {"favours_the_defect": "most", "chemical_potentials_from_elements_at_0_K_eV": {"Y": -8.11}, "in_equilibrium_with": ["O₂ gas at 1000 K and 1 bar", "solid Y₃O₂F₅ (structure by analogy)"]}, "opposite_growth": {"chemical_potentials_from_elements_at_0_K_eV": {"Y": 0.0}, "in_equilibrium_with": ["elemental Y"], "adds_to_formation_energy_eV": 8.11}, "unpaired_electrons": {"+2": 1, "+1": 0, "0": 1, "-2": 1, "-3": 0}, "capture_of_a_carrier": {"charge_before": -2, "captures": "electron", "zero_phonon_line_eV": 4.51, "relaxation_energy_eV": null, "mean_phonon_energy_meV": null, "huang_rhys_factor": null, "classical_barrier_to_nonradiative_capture_eV": null, "emission_peak_if_radiative_eV": null, "emission_width_at_300_K_eV": null}}, "structure": {"cell": {"a": 10.961, "b": 3.697, "c": 4.064}, "sites": [["Y", "4c", 0.1014, 0.25, 0.2467], ["O", "4c", 0.0165, 0.25, 0.7449], ["F", "4c", 0.2736, 0.25, 0.5884]], "relaxed_in": "r²SCAN", "starting_structure": "a calculated one from the Alexandria database"}, "ground_state": {"method": "r²SCAN", "program": "our DFT code", "energy_above_hull_meV_per_atom": 19, "magnetic_order": "none"}, "notes_on_the_results": {"notes": ["Aligned by the mean electrostatic potential, HSE06's valence-band top lies 0.73 eV below r²SCAN's, and its conduction-band bottom 0.32 eV above r²SCAN's, whose gap is 5.61 eV with the supercell's settings. Unless it is said below, a deep level stays put while those edges move, so its depth changes by that edge's shift.", "The level (0/−2) takes more than one electron at once, but there the charge −1 lies 0.08 eV higher, so near that a negative U isn't shown.", "At a charge of −3, its 4 nearest O (at first 2.23 to 2.26 Å away) move about 0.25 Å outwards, and its 3 nearest F (at first 2.34 to 2.39 Å away) move about 0.3 Å outwards. At a charge of −2, with one unpaired electron and 49% of the atoms' spin on one O, its 4 nearest O (at first 2.23 to 2.26 Å away) move about 0.2 Å outwards, and its 3 nearest F (at first 2.34 to 2.39 Å away) move about 0.3 Å outwards. At a charge of 0, with one unpaired electron and 86% of the atoms' spin on two O, one O atom nearby moves 1.3 Å, and then has 1 O at 1.36 Å. At a charge of +1, one O atom nearby moves 2.2 Å, into the empty site, and then has 2 O at 1.47 Å. At a charge of +2, with one unpaired electron and 92% of the atoms' spin on three O, one O atom nearby moves 2.3 Å, into the empty site, and then has 2 O at 1.36 Å.", "At a charge of +3 it or the atoms near it can rearrange, but the best such structure that was found misses being stable by 0.02 eV where it comes nearest: one O atom nearby moves 2.2 Å, and then has 1 O at 1.39 Å, while one other O atom moves 1.5 Å towards the site, and 4 atoms have between them formed 2 O–O bonds of 1.38 Å.", "At a charge of −2 the defect can capture an electron from the conduction-band bottom, which frees 4.51 eV. The energy that the atoms then give to phonons is too sensitive to the small forces that were left on the initial structure, so it isn't given, and nor is what follows from it. Any error in HSE06's gap passes into these energies. The electron is taken from its band's edge, though by this method it first traps itself in this crystal, by 0.69 eV, which would lower the zero-phonon line by as much.", "At a charge of +3 at least one starting structure didn't settle, or rearranged the whole cell, and is left out. At a charge of −1 or above, the vacancy's holes can bond the anions around it in many ways. So further starting structures brought those anions together, or moved one towards the empty site. The most promising new structures, if any, were also relaxed in r²SCAN, and count where it finds them clearly lower. A still lower one isn't ruled out.", "Where this defect's charge is +3, +2 or +1, an atom has left its site, or a carrier lies some way off, so the defect has no clear centre. The size correction's point charge is then put at whichever of several places, among the defect's parts, makes the correction largest. One point charge describes so extended a defect only roughly, so those energies and their levels are less sure.", "F₂ and O₂ are taken as no richer than at 1000 K and 1 bar, and all else is at 0 K. With the Fermi level less than 2.76 eV below the conduction-band bottom its energy is below zero, so it would form until it had pushed the Fermi level back.", "The size correction reaches 1.9 eV, so the energy at a charge of −3 is less sure. The charge +1 is stable by only 0.06 eV, which is within this method's error, so it may not be stable at all. Only the nearest neighbours are listed, so longer bonds may be left out. HSE06 often makes so wide a gap too narrow, by a few tenths of an eV or, in the widest, by over 2 eV, so levels may lie further from one edge or both than is given, and one just inside the true gap may be missed. The edges' error also passes into the formation energies of charged states, and of those with a shallow or localised carrier.", "The remaining notes are on the crystal's structure and ground state.", "The crystal lies 19 meV per atom above another structure of this formula, a measured one (COD 2106385) in space group R-3m."], "on_the_method": {"known_error": "This sort of defect wasn't checked systematically, but donors' levels deeper than 0.1 eV were 0.4 eV from measured ones on average, and anion vacancies' 0.6 eV; formation energies were 0.5 eV off for Schottky and Frenkel pairs, nearly all in halides, and a like calculation of neutral oxygen vacancies was 0.8 eV off."}}, "run_times": {"this_property": ["Our DFT code, r²SCAN single point (12 atoms, 60 k-points): 7 s on 4 vCPUs (AMD EPYC).", "Our DFT code, HSE06 single point (12 atoms, 36 k-points): 25 s on 16 vCPUs (AMD EPYC).", "Our DFT code, r²SCAN single point with band energies (12 atoms, 120 k-points, bands at 4 k-points): 13 s on 4 vCPUs (AMD EPYC).", "Our DFT code, r²SCAN DFPT Γ-point phonons, permittivity and Born charges with their ground state (12 atoms, 60 k-points, further k-points of its own for the field's response): 19 s on 16 vCPUs (AMD EPYC).", "pydefect, finite-size charge corrections, 69 runs: 1 to 4 s each on 4 vCPUs (AMD EPYC), summing to 2.9 min.", "Its runs, timed or not, include those on the perfect crystal, and any on an element, but not those behind its hull of competing phases."]}}